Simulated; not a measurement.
{"formula": "ZnFeP2O7", "space_group": "P-1", "property": "relaxed structure and formation energy", "method": {"name": "r²SCAN+U (U = 2.5 eV on Fe)", "program": "dft", "known_error": "On oxides and halides with a U in our tests, it missed measured formation enthalpies by 0.03 eV per atom and volumes by 1% on average. Its competing phases and elements may have used any of our builds. Put on one zero, their energies agreed within 0.13 meV per atom in nine of ten, but about one magnetic run in fifty ended in another state."}, "notes": ["A learned potential took the relaxation's first steps, and DFT finished it. No distortion of lower symmetry was looked for, except any that an order of spins or orbitals brings, so the crystal may be unstable against one.", "The hull is built from a list of measured and predicted phases of these elements, in the same method. Most of those were relaxed by a learned potential and then loosely by DFT, which in a few left the potential's cell as it was.", "The energies of the metals with a U, and of O₂, F₂ and Cl₂, each have a shift that is fitted to measured formation enthalpies.", "A label such as P1 counts that element's sites, in the structure's order.", "The formation energy is relative to hcp Zn, Fe's fitted energy, black P (measured enthalpies usually start from red P or else from white P, which lies higher) and O₂'s fitted energy.", "Its gap is called direct or indirect in the zone of the magnetic cell, which is twice as large as the crystal's primitive cell and folds its bands.", "In our tests on oxides, the gap in r²SCAN with a U missed measured ones by 0.5 eV on average, and was about as often too wide as too narrow.", "r²SCAN+U can choose the wrong magnetic order, or give one to a crystal that really has none."], "caution": "Some of these results are doubtful; see the notes after them.", "structure": {"cell": {"a": 5.554, "b": 6.318, "c": 7.366, "alpha": 82.27, "beta": 86.44, "gamma": 72.38}, "sites": [["Zn", "2i", 0.1776, 0.3455, 0.3446], ["Fe", "2i", 0.2337, 0.8444, 0.8056], ["P", "2i", 0.2795, 0.8024, 0.3898], ["P", "2i", 0.3032, 0.3177, 0.9081], ["O", "2i", 0.1158, 0.6456, 0.4275], ["O", "2i", 0.1239, 0.0431, 0.3315], ["O", "2i", 0.1387, 0.5509, 0.8333], ["O", "2i", 0.1829, 0.1367, 0.8935], ["O", "2i", 0.3958, 0.3124, 0.0997], ["O", "2i", 0.4443, 0.7232, 0.2148], ["O", "2i", 0.4481, 0.7839, 0.5509]], "relaxed_in": "r²SCAN+U (U = 2.5 eV on Fe)", "before_relaxation": {"source": "a calculated one from the Materials Project", "space_group": "P-1", "cell": {"a": 5.691, "b": 6.385, "c": 7.448, "alpha": 82.58, "beta": 86.87, "gamma": 72.06}, "sites": [["Zn", "2i", 0.1721, 0.3459, 0.3413], ["Fe", "2i", 0.2426, 0.843, 0.7977], ["P", "2i", 0.2778, 0.8017, 0.3853], ["P", "2i", 0.3105, 0.3158, 0.9071], ["O", "2i", 0.1181, 0.6446, 0.4246], ["O", "2i", 0.1191, 0.0425, 0.3301], ["O", "2i", 0.1485, 0.5495, 0.8322], ["O", "2i", 0.1963, 0.1355, 0.8857], ["O", "2i", 0.3937, 0.3104, 0.1015], ["O", "2i", 0.4341, 0.7252, 0.2075], ["O", "2i", 0.448, 0.7839, 0.5438]]}}, "values": {"formation_energy_eV_per_atom": -2.25, "energy_above_hull_meV_per_atom": 6, "band_gap_eV": 3.43, "gap_is_direct": true, "least_direct_gap_eV": 3.43, "density_g_per_cm3": 4.02, "volume_Å3_per_atom": 11.09, "magnetic_order": "antiferromagnetic", "kind_of_order_is_decided_in_this_method": true, "net_moment_μB_per_formula_unit": 0.0, "dimensions_of_bonding": 3, "is_polar": false, "nearest_neighbours_Å": {"P–O": 1.51, "Fe–O": 1.97, "Zn–O": 1.99}, "neighbours": {"Zn": "6 O at 1.99 to 2.26 Å [ZnO₆ octahedron, uneven bonds, angles 76 to 112°]", "Fe": "5 O at 1.97 to 2.17 Å", "P1 and P2": "4 O at 1.51 to 1.59 Å", "O1": "1 P at 1.53 Å and 2 Zn at 1.99 and 2.26 Å", "O2, O3, O5 and O7": "1 P at 1.52 to 1.53 Å, 1 Zn at 2.04 to 2.14 Å and 1 Fe at 2.06 to 2.17 Å", "O4": "1 P at 1.51 Å and 1 Fe at 1.97 Å (P–O–Fe 145°)", "O6": "2 P at 1.58 and 1.59 Å (153° apart)"}, "shortest_distances_of_other_pairs_Å": {"Zn–Fe": 3.2, "Zn–Zn": 3.35}, "lowest_mixture_of_other_formulas": [{"formula": "Fe2P2O7", "space_group": "P2_1/c", "share_of_atoms": 0.5, "formation_energy_eV_per_atom": -2.231, "structure_is_from": "the Materials Project"}, {"formula": "Zn2P2O7", "space_group": "Pbcm", "share_of_atoms": 0.5, "formation_energy_eV_per_atom": -2.282, "structure_is_from": "the Materials Project"}], "energy_above_that_mixture_meV_per_atom": 6}, "notes_on_the_results": {"notes": ["Through its 6 O, Zn shares edges with 1 Zn and 2 Fe, and corners with 6 P. Through its 5 O, Fe shares edges with 2 Zn, and corners with 5 P. Through its 4 O, P1 shares corners with 4 Zn, 2 Fe and 1 P (P–O–P 153°). Through its 4 O, P2 shares corners with 2 Zn, 3 Fe and 1 P (P–O–P 153°).", "The Zn₂P₂O₇ in the mixture lies 3 meV per atom below a measured form, which is in space group C2/c (COD 2310787).", "Another structure of this formula, one from the Materials Project in space group P2_1/c, lies 4 meV per atom below the crystal, which counts as a tie, and has nearly the same volume.", "Occupations of the d shells' natural orbitals, out of 1 for each spin, with U = 2.5 eV on Fe: Fe, majority 1.00 × 3, 0.99 × 2 and minority 0.99, 0.11, 0.06, 0.04, 0.03.", "The electrons with a U may settle in several states, and this is the lowest that a search found in this cell."]}, "run_times": {"relaxation_and_ground_state": ["The learned potential PET-OMat, first guess at the structure, which DFT may not use (22 atoms): 14 s on 4 vCPUs (Intel Xeon).", "r²SCAN+U single point, 27 runs (spin-polarised): from 9 s (22 atoms, 48 k-points, light settings) to 70 s (44 atoms, 90 k-points) on 16 vCPUs (AMD EPYC), summing to 8.1 min.", "r²SCAN+U single point (22 atoms, 48 k-points, light settings): 12 s on 4 vCPUs (AMD EPYC).", "r²SCAN+U search for the lowest filling of the orbitals (22 atoms, 12 k-points, spin-polarised, light settings): 63 s on 4 vCPUs (AMD EPYC).", "r²SCAN+U search for the lowest filling of the orbitals (44 atoms, 8 k-points, spin-polarised, light settings): 21 s on 16 vCPUs (AMD EPYC).", "r²SCAN+U relaxation (22 atoms, 48 k-points, spin-polarised, 9 steps): 24 s on 16 vCPUs (AMD EPYC).", "r²SCAN+U single point with band energies, 2 runs (44 atoms, 90 k-points, spin-polarised): 1.7 min (bands at 45 k-points) and 2.0 min (bands at 93 k-points) on 16 vCPUs (AMD EPYC).", "Together these used 3.4 vCPU-hours."]}}